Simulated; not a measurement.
{"formula": "Ag3Ga(PO4)2", "space_group": "C2/m", "property": "Seebeck coefficient against doping and temperature", "of": {"carriers": "electrons"}, "method": {"name": "Boltzmann equation at a constant relaxation time, on r²SCAN's bands with spin–orbit coupling", "program": "The DFT code and BoltzTraP2 26.3.1", "known_error": "In our only tests with gaps over 1 eV in r²SCAN, on three oxides and TiCoSb, whose gaps reach 2.2 eV, it fell short of all 14 measured coefficients, typically by a third."}, "notes": ["BoltzTraP2 interpolated the bands from 235 k-points that symmetry leaves distinct, and misses further points near the edges by about 1 meV.", "Each mass is that of one parabolic band with as many electrons and the same conductivity or Seebeck coefficient.", "The values without an axis are for grains of all orientations side by side. In so low a symmetry the axes are the conductivity's principal ones, which are found anew at each doping and temperature.", "While one sign of carrier conducts, the coefficient depends on how the relaxation time changes with energy, and not on its length. The second set of values has scattering in proportion to the density of states, which in doped crystals missed measurements by more, nearly always falling short, and sometimes had the wrong sign.", "The highest power factor is sought among the dopings of 10¹⁷ to 10²¹ per cm³ that give the coefficient the carriers' own sign, and leave the Fermi level within 0.5 eV of the gap.", "Doping only moves the Fermi level in the static crystal's bands, which is crude at 10²¹ per cm³. Phonon drag and polarons are left out, and whether the crystal can be so doped or so heated isn't calculated.", "The remaining notes are on the crystal's structure and ground state.", "r²SCAN puts Cu's and Ag's filled d levels too high, so such a compound's gap is typically 0.8 to 1.5 eV too narrow, and can close."], "caution": "Some of these results are doubtful; see the notes after them.", "values": {"net_doping_per_cm3": [1e+18, 1e+19, 1e+20, 1e+21], "seebeck_coefficient_microvolt_per_K": {"300 K": [-406, -215, -70, null], "600 K": [-497, -302, -127, null], "900 K": [-551, -354, -170, null]}, "seebeck_coefficient_with_scattering_by_density_of_states_microvolt_per_K": {"300 K": [-356, -171, -43, null], "600 K": [-446, -252, -86, null], "900 K": [-498, -301, -122, null]}, "seebeck_coefficient_by_axis_microvolt_per_K": {"best conducting": {"300 K": [-407, -216, -71, null], "600 K": [-498, -302, -128, null], "900 K": [-552, -356, -172, null]}, "second": {"300 K": [-406, -215, -70, null], "600 K": [-497, -301, -127, null], "900 K": [-550, -353, -169, null]}, "third": {"300 K": [-406, -215, -70, null], "600 K": [-496, -301, -127, null], "900 K": [-551, -354, -170, null]}}, "conductivity_over_relaxation_time_1e18_per_ohm_m_s": {"300 K": [0.055, 0.54, 5.1, null], "600 K": [0.052, 0.52, 5.0, null], "900 K": [0.05, 0.5, 4.8, null]}, "conductivity_over_relaxation_time_by_axis_1e18_per_ohm_m_s": {"best conducting": {"300 K": [0.063, 0.63, 6.0, null], "600 K": [0.061, 0.61, 5.8, null], "900 K": [0.058, 0.58, 5.6, null]}, "second": {"300 K": [0.059, 0.58, 5.5, null], "600 K": [0.056, 0.56, 5.3, null], "900 K": [0.053, 0.53, 5.1, null]}, "third": {"300 K": [0.043, 0.42, 4.0, null], "600 K": [0.041, 0.4, 3.8, null], "900 K": [0.039, 0.38, 3.7, null]}}, "fermi_level_above_the_conduction_band_bottom_eV": {"300 K": [-0.06, 0.01, 0.15, null], "600 K": [-0.17, -0.04, 0.13, null], "900 K": [-0.3, -0.12, 0.1, null]}, "conductivity_mass_in_electron_masses": {"300 K": [0.51, 0.52, 0.55, null], "600 K": [0.54, 0.54, 0.57, null], "900 K": [0.56, 0.56, 0.59, null]}, "seebeck_mass_in_electron_masses": {"300 K": [0.51, 0.51, 0.52, null], "600 K": [0.51, 0.52, 0.52, null], "900 K": [0.52, 0.52, 0.53, null]}, "highest_power_factor_over_relaxation_time_1e10_W_per_m_K2_s": {"300 K": 3.0, "600 K": 8.1, "900 K": 14}, "doping_at_that_power_factor_per_cm3": {"300 K": 3e+19, "600 K": 9e+19, "900 K": 2e+20}, "seebeck_coefficient_at_that_power_factor_microvolt_per_K": {"300 K": -130, "600 K": -135, "900 K": -141}, "gap_of_these_bands_eV": 1.97}, "structure": {"cell": {"a": 8.454, "b": 5.277, "c": 7.443, "beta": 95.47}, "sites": [["Ag", "2a", 0, 0, 0], ["Ag", "4i", 0.3493, 0, 0.8403], ["Ga", "2c", 0, 0, 0.5], ["P", "4i", 0.3351, 0, 0.3042], ["O", "4i", 0.2215, 0, 0.4496], ["O", "4i", 0.2455, 0, 0.1132], ["O", "8j", 0.055, 0.2632, 0.6851]], "relaxed_in": "r²SCAN", "starting_structure": "a calculated one, made by putting other elements into a structure from the Materials Project or the Crystallography Open Database and relaxing it with the learned potential PET-OMat"}, "ground_state": {"method": "r²SCAN", "program": "dft", "energy_above_hull_meV_per_atom": 14, "magnetic_order": "none"}, "notes_on_the_results": {"notes": ["The bands have a gap of 1.97 eV, against a gap of 2.00 eV without spin–orbit coupling.", "Within 0.3 eV of their bottom, the conduction bands have minima at Γ (one valley).", "A null Seebeck coefficient at one doping is where the Fermi level would lie over 0.5 eV beyond the gap, which wasn't calculated."]}, "run_times": {"this_property": ["r²SCAN+SOC single point with band energies, 3 runs (14 atoms, 63 k-points): from 16 s (bands at 40 k-points) to 56 s (bands at 163 k-points) on 16 vCPUs (Intel Xeon), summing to 97 s.", "BoltzTraP2, band interpolation and Boltzmann transport (14 atoms, 9 bands, 235 irreducible k-points): 7 s on 4 vCPUs (Intel Xeon).", "BoltzTraP2, band interpolation and search for valleys (14 atoms, 9 bands, 235 irreducible k-points): 3 s on 4 vCPUs (Intel Xeon).", "Together these used 27 vCPU-minutes."]}}